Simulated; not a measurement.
{"material": "amorphous SiO₂/largely crystalline HfO₂ with an oxide layer of 75% Lu and 25% Pm", "family": "dipole layers between amorphous silica and largely crystalline hafnia", "design": {"dopant": "Pm", "codopant": "Lu", "share": 75}, "added_cations_1e14_per_cm2": {"Lu": 5.44, "Pm": 1.81}, "method": "Learned potentials made this structure. NEP89 quenched the two films, and PET-MAD relaxed them, and then, with every mass set to 25 u, melted the middle of the stack at 5000 K, held it at 3200 K for 4.5 ps, cooled it to 1400 K in 9 ps and then to 100 K, and relaxed it. r²SCAN in our DFT code at 500 eV (PAW, Γ point, dipole correction) then relaxed it for up to 12 steps, towards 0.12 eV/Å. Atoms tagged 0 stayed where the potentials put them, and those tagged 2 moved as one body. The undoped stacks' and crystalline oxides' values were calculated beforehand in our DFT code, with the same PAW files. A threshold shift is the vacuum step of a blank, which is the same stack with a layer of HfO₂, less this stack's. The learned potential is poor for open 4f shells, so it melted La in place of Pm, and only the DFT relaxation tells the two apart. There Pm is trivalent, with its 4f electrons held in the core, so their levels are left out of the gap.", "check_against_measurements": "This method missed its check: for six elements, differences between mean shifts were 0.32 V off, where 0.25 was allowed and predicting no change gives 0.44. That supports a large change's direction, and not its size. The other quantities are unchecked. No measured shift was compared for Lu. No measured shift was compared for Pm.", "limits": "There is no silicon channel, gate metal or fixed charge, and the layer was put at the interface by hand. The potentials have no explicit long-range electrostatics. PET-MAD's energies favour large dipoles more than r²SCAN's do, so it probably exaggerates differences between layers. The slab's free faces can set its gap. The melt's height is fixed by an assumed volume for each oxide, which the added thickness mostly repeats.", "note": "This is one small glass. Its step scatters from glass to glass by 0.6 to 1.2 V, depending on the layer, so only the mean of many is a prediction. A state's shares are as our DFT code divides it among the atoms, and another division would give other shares.", "caution": "Some of these results are doubtful; see the notes after them.", "zero_of_the_shifts": "The blank only adds HfO₂ to HfO₂, which should shift nothing, yet its vacuum step lies 0.26 ± 0.05 V from that of the stack with no layer, for an unknown cause. So the zero of these shifts is unsure by about that much, and those from the blank were mostly more negative than the measured ones.", "threshold_shift_of_all_cells_V": {"mean": -0.288, "standard_error": 0.068, "cells": 128, "mean_from_the_stack_with_no_layer": -0.024}, "r2SCAN": {"vacuum_step_hafnia_less_silica_eV": -2.664, "slab_gap_eV": 3.22, "highest_filled_state_shares": {"O": 0.93, "Si": 0.03, "Hf": 0.0, "Lu": 0.05, "Pm": 0.0}, "lowest_empty_state_shares": {"O": 0.4, "Si": 0.0, "Hf": 0.6, "Lu": 0.0, "Pm": 0.0}, "threshold_shift_V": 1.004, "largest_force_left_eV_per_angstrom": 0.079, "dopants": {"Lu": {"effective_coordination_number": 5.25, "oxygen_bond_angstrom": 2.207, "share_of_its_oxygens_on_Si": 0.52, "share_of_its_oxygens_on_Hf": 0.56}, "Pm": {"effective_coordination_number": 6.51, "oxygen_bond_angstrom": 2.437, "share_of_its_oxygens_on_Si": 0.57, "share_of_its_oxygens_on_Hf": 0.57}}, "Si_O_Si_bridges": 40, "oxygens_on_one_Si": 16, "O_O_bonds": 0}, "structure_from_the_learned_potentials": {"cell_angstrom": [10.5, 10.5, 29.0], "elements": "O O O O O O Si O O O O Si O Si O O O O O O Si Si O O O Si O O Si Si O O Si O O O Si Si O O O Si O Si O Si O O O O O Si Si Si O O Si Si O Si O Si O Si O O O Si O O O Si O Hf Hf O O Hf O Hf Hf O O Hf O O Hf O O O O O Hf Hf Hf O O O O O O Hf O Hf O O O Hf O Hf O Hf Hf Hf O O Hf O O O O O O Hf O O O O O O O O Hf O O O Hf Hf O O Hf Hf O O O Lu O O Lu O O O O O O O Lu Lu O O Lu Pm Lu Pm", "tags": "01110010100100101010101110010100001011001011010001100111001001001101110112221122112222222111111122212222122211122111112121111222112112212122211111111111111111111111", "positions_angstrom": [[5.513, 0.102, 5.508], [9.656, 0.764, 9.855], [0.046, 6.253, 11.967], [5.779, 7.309, 10.688], [1.048, 9.253, 6.272], [4.401, 6.578, 8.397], [4.307, 3.424, 9.604], [0.268, 1.223, 5.467], [4.883, 0.247, 12.321], [9.171, 1.807, 7.453], [7.974, 6.078, 5.339], [4.16, 4.734, 12.388], [6.774, 4.021, 6.318], [9.333, 6.546, 8.081], [6.033, 1.934, 14.555], [2.059, 8.61, 8.586], [9.012, 8.404, 11.453], [5.366, 3.629, 8.399], [9.258, 6.495, 9.692], [2.837, 3.448, 8.959], [5.065, 7.743, 9.355], [8.251, 4.642, 6.118], [1.501, 5.394, 9.927], [7.93, 6.069, 12.103], [5.276, 5.809, 12.934], [6.03, 10.327, 8.522], [4.247, 4.987, 6.354], [6.382, 0.188, 10.07], [10.263, 1.562, 8.606], [2.413, 8.897, 10.092], [8.074, 7.434, 7.526], [4.642, 2.486, 6.1], [9.298, 1.867, 5.833], [9.106, 3.44, 5.396], [10.121, 4.422, 14.44], [2.879, 0.58, 6.007], [5.544, 1.122, 11.133], [9.508, 2.939, 14.593], [4.71, 0.629, 7.982], [7.489, 8.835, 5.412], [2.661, 5.583, 12.47], [4.408, 0.924, 6.392], [1.951, 10.253, 10.834], [1.802, 0.03, 12.441], [7.22, 0.104, 7.469], [1.529, 6.151, 11.348], [5.75, 8.758, 8.285], [9.016, 5.047, 7.507], [2.831, 7.26, 6.451], [4.026, 8.883, 10.09], [2.68, 9.539, 13.396], [1.318, 0.357, 6.388], [1.547, 7.996, 7.178], [1.478, 3.729, 9.887], [4.796, 9.781, 15.028], [4.471, 4.5, 10.818], [7.268, 7.373, 6.093], [4.265, 6.544, 6.775], [6.623, 7.867, 13.671], [5.257, 3.793, 6.786], [1.049, 0.831, 7.925], [6.862, 6.28, 13.312], [5.643, 7.14, 6.132], [7.098, 10.354, 5.857], [4.488, 1.986, 10.331], [2.067, 7.674, 11.104], [0.276, 7.023, 7.461], [7.172, 1.705, 13.377], [3.864, 3.896, 17.909], [0.275, 3.055, 9.068], [8.124, 0.929, 5.195], [9.132, 6.828, 11.291], [0.425, 1.532, 17.549], [0.522, 1.875, 23.374], [0.523, 7.13, 23.372], [5.776, 3.028, 23.796], [5.866, 1.78, 19.439], [7.457, 5.505, 19.462], [9.277, 8.28, 23.797], [9.274, 9.715, 22.268], [0.917, 0.686, 19.501], [10.082, 6.821, 16.374], [2.268, 8.278, 23.798], [7.522, 7.131, 23.377], [7.522, 0.626, 21.788], [4.022, 0.626, 21.786], [2.273, 4.464, 22.276], [5.773, 8.279, 23.805], [9.273, 5.837, 23.746], [1.07, 6.991, 18.625], [4.394, 9.763, 18.092], [9.14, 6.633, 19.237], [6.327, 8.744, 18.658], [4.118, 1.052, 14.19], [4.169, 0.606, 19.662], [0.364, 9.7, 18.31], [7.526, 3.352, 21.981], [4.023, 5.877, 21.79], [0.526, 5.868, 21.793], [3.926, 3.454, 13.319], [0.524, 3.343, 21.983], [4.022, 7.128, 23.377], [5.77, 0.588, 23.742], [2.272, 9.713, 22.267], [2.601, 1.78, 18.999], [0.523, 8.592, 21.974], [2.276, 5.835, 23.747], [5.774, 4.468, 22.271], [7.258, 5.486, 14.623], [4.081, 8.519, 16.608], [2.399, 1.419, 13.06], [5.772, 9.716, 22.273], [9.277, 4.466, 22.274], [9.914, 7.995, 17.952], [6.002, 6.924, 19.311], [5.811, 4.457, 20.134], [2.16, 2.93, 17.149], [5.704, 9.78, 20.236], [2.271, 3.025, 23.804], [7.106, 0.514, 16.822], [4.023, 3.351, 21.986], [8.483, 3.001, 15.851], [2.352, 4.869, 20.122], [4.121, 5.346, 19.186], [6.116, 8.17, 16.713], [9.272, 0.585, 23.741], [4.024, 8.599, 21.988], [0.522, 0.619, 21.789], [8.257, 9.156, 18.55], [9.074, 4.197, 20.17], [7.522, 5.878, 21.793], [2.391, 10.01, 20.193], [8.991, 0.505, 17.68], [9.273, 3.027, 23.801], [5.771, 5.837, 23.745], [3.72, 6.714, 17.668], [7.523, 1.882, 23.37], [0.433, 5.376, 19.569], [7.522, 8.6, 21.986], [2.272, 0.583, 23.739], [4.022, 1.878, 23.372], [7.71, 2.103, 20.134], [9.322, 9.671, 16.099], [2.186, 4.281, 15.645], [9.294, 0.778, 19.85], [9.069, 10.394, 11.621], [8.191, 2.324, 18.276], [7.299, 4.783, 17.64], [6.65, 2.649, 16.901], [1.447, 3.35, 11.444], [2.993, 1.479, 15.816], [0.304, 2.0, 14.715], [6.62, 2.066, 11.884], [8.561, 2.528, 13.338], [0.259, 10.385, 12.885], [2.233, 8.228, 15.944], [1.73, 6.158, 16.63], [8.711, 5.218, 15.978], [0.815, 4.389, 17.904], [7.639, 0.144, 13.399], [1.685, 3.478, 13.572], [0.954, 10.292, 15.344], [7.108, 9.48, 15.223], [4.622, 8.315, 12.497]]}, "structure_after_r2SCAN": {"cell_angstrom": [10.5, 10.5, 29.0], "elements": "O O O O O O Si O O O O Si O Si O O O O O O Si Si O O O Si O O Si Si O O Si O O O Si Si O O O Si O Si O Si O O O O O Si Si Si O O Si Si O Si O Si O Si O O O Si O O O Si O Hf Hf O O Hf O Hf Hf O O Hf O O Hf O O O O O Hf Hf Hf O O O O O O Hf O Hf O O O Hf O Hf O Hf Hf Hf O O Hf O O O O O O Hf O O O O O O O O Hf O O O Hf Hf O O Hf Hf O O O Lu O O Lu O O O O O O O Lu Lu O O Lu Pm Lu Pm", "tags": "01110010100100101010101110010100001011001011010001100111001001001101110112221122112222222111111122212222122211122111112121111222112112212122211111111111111111111111", "positions_angstrom": [[5.513, 0.102, 5.508], [9.705, 0.736, 9.854], [0.094, 6.203, 11.995], [5.925, 7.302, 10.631], [1.048, 9.253, 6.272], [4.401, 6.578, 8.397], [4.311, 3.434, 9.592], [0.268, 1.223, 5.467], [5.048, 0.195, 12.226], [9.171, 1.807, 7.453], [7.974, 6.078, 5.339], [4.246, 4.738, 12.33], [6.774, 4.021, 6.318], [9.333, 6.546, 8.081], [6.217, 1.829, 14.492], [2.059, 8.61, 8.586], [9.093, 8.339, 11.498], [5.366, 3.629, 8.399], [9.324, 6.484, 9.683], [2.837, 3.448, 8.959], [5.124, 7.708, 9.338], [8.251, 4.642, 6.118], [1.506, 5.356, 9.944], [7.99, 5.941, 11.983], [5.328, 5.847, 12.893], [6.03, 10.327, 8.522], [4.247, 4.987, 6.354], [6.446, 0.221, 10.03], [10.263, 1.562, 8.606], [2.463, 8.829, 10.087], [8.074, 7.434, 7.526], [4.642, 2.486, 6.1], [9.298, 1.867, 5.833], [9.106, 3.44, 5.396], [10.334, 4.216, 14.279], [2.879, 0.58, 6.007], [5.643, 1.167, 11.079], [9.736, 2.724, 14.454], [4.71, 0.629, 7.982], [7.489, 8.835, 5.412], [2.713, 5.511, 12.445], [4.408, 0.924, 6.392], [2.03, 10.211, 10.806], [1.995, -0.054, 12.41], [7.22, 0.104, 7.469], [1.571, 6.112, 11.359], [5.75, 8.758, 8.285], [9.016, 5.047, 7.507], [2.831, 7.26, 6.451], [4.073, 8.792, 10.124], [2.95, 9.495, 13.344], [1.318, 0.357, 6.388], [1.547, 7.996, 7.178], [1.476, 3.702, 9.859], [5.092, 9.594, 14.844], [4.521, 4.557, 10.752], [7.268, 7.373, 6.093], [4.265, 6.544, 6.775], [6.825, 7.782, 13.543], [5.257, 3.793, 6.786], [1.049, 0.831, 7.925], [6.962, 6.191, 13.207], [5.643, 7.14, 6.132], [7.098, 10.354, 5.857], [4.528, 2.016, 10.35], [2.082, 7.636, 11.114], [0.276, 7.023, 7.461], [7.323, 1.628, 13.281], [4.325, 3.598, 17.661], [0.253, 3.062, 9.052], [8.124, 0.929, 5.195], [9.205, 6.768, 11.276], [0.77, 1.337, 17.355], [0.92, 1.692, 23.13], [0.921, 6.947, 23.128], [6.173, 2.845, 23.552], [6.224, 1.602, 19.154], [7.83, 5.353, 19.246], [9.675, 8.096, 23.553], [9.672, 9.532, 22.024], [1.277, 0.488, 19.281], [10.369, 6.597, 16.14], [2.666, 8.094, 23.554], [7.92, 6.948, 23.133], [7.92, 0.443, 21.544], [4.42, 0.442, 21.542], [2.671, 4.281, 22.032], [6.171, 8.096, 23.561], [9.671, 5.654, 23.502], [1.414, 6.833, 18.356], [4.73, 9.553, 17.866], [9.504, 6.471, 18.99], [6.683, 8.581, 18.414], [4.33, 0.875, 14.088], [4.523, 0.408, 19.416], [0.714, 9.514, 18.096], [7.924, 3.169, 21.737], [4.421, 5.694, 21.546], [0.924, 5.685, 21.549], [4.1, 3.421, 13.211], [0.922, 3.16, 21.739], [4.42, 6.945, 23.133], [6.168, 0.405, 23.498], [2.67, 9.53, 22.023], [2.945, 1.608, 18.822], [0.921, 8.409, 21.73], [2.674, 5.652, 23.503], [6.172, 4.285, 22.027], [7.39, 5.372, 14.495], [4.411, 8.304, 16.384], [2.614, 1.337, 12.977], [6.17, 9.533, 22.029], [9.675, 4.283, 22.031], [10.247, 7.83, 17.681], [6.383, 6.77, 19.094], [6.215, 4.254, 19.909], [2.478, 2.726, 16.975], [6.078, 9.621, 19.999], [2.669, 2.842, 23.56], [7.407, 0.306, 16.682], [4.421, 3.168, 21.742], [8.665, 2.825, 15.662], [2.756, 4.702, 19.86], [4.517, 5.098, 18.887], [6.454, 7.964, 16.499], [9.67, 0.402, 23.497], [4.422, 8.416, 21.744], [0.92, 0.435, 21.545], [8.613, 8.974, 18.354], [9.46, 4.04, 19.94], [7.92, 5.695, 21.549], [2.771, 9.815, 19.953], [9.319, 0.333, 17.483], [9.671, 2.844, 23.557], [6.169, 5.654, 23.501], [4.055, 6.442, 17.388], [7.921, 1.699, 23.126], [0.807, 5.238, 19.334], [7.92, 8.416, 21.742], [2.67, 0.4, 23.495], [4.42, 1.695, 23.128], [8.059, 1.94, 19.889], [9.65, 9.468, 15.922], [2.504, 4.076, 15.498], [9.654, 0.612, 19.631], [9.286, 10.334, 11.645], [8.546, 2.161, 18.056], [7.576, 4.604, 17.458], [6.85, 2.463, 16.801], [1.487, 3.239, 11.389], [3.205, 1.2, 15.728], [0.535, 1.813, 14.647], [6.708, 2.107, 11.854], [8.804, 2.29, 13.19], [0.49, 10.215, 12.941], [2.524, 8.102, 15.797], [2.021, 5.982, 16.379], [8.925, 5.049, 15.762], [1.166, 4.201, 17.72], [7.716, 0.042, 13.253], [1.87, 3.35, 13.453], [1.27, 10.139, 15.256], [7.421, 9.314, 15.046], [4.899, 8.342, 12.399]]}, "notes_on_the_results": {"known_limit": "Where our DFT code holds a lanthanide's 4f shell in the core, it uses pslibrary's PAW files with an added f projector. That projector was set by agreement with VASP, so a repeat in VASP isn't wholly independent. "}, "run_times": ["melt and quench of 2 cells with the learned potential PET-MAD, 64 runs (164 atoms): 2,552 to 5,030 s each on 4 vCPUs (AMD EPYC, Intel Xeon).", "r²SCAN relaxation in our DFT code, 128 runs (164 atoms): 147 to 1,136 s each on 16 vCPUs (AMD EPYC, Intel Xeon).", "HSE06 single point in our DFT code, 4 runs (164 atoms): 464 to 1,301 s each on 16 vCPUs (AMD EPYC, Intel Xeon)."]}